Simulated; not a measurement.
{"material": "amorphous SiO₂/largely crystalline HfO₂ with an oxide layer of 75% Zr and 25% Ga", "family": "dipole layers between amorphous silica and largely crystalline hafnia", "design": {"dopant": "Ga", "codopant": "Zr", "share": 75}, "added_cations_1e14_per_cm2": {"Ga": 1.81, "Zr": 5.44}, "method": "Learned potentials made this structure. NEP89 quenched the two films, and PET-MAD relaxed them, and then, with every mass set to 25 u, melted the middle of the stack at 5000 K, held it at 3200 K for 4.5 ps, cooled it to 1400 K in 9 ps and then to 100 K, and relaxed it. r²SCAN at 500 eV (PAW, Γ point, dipole correction) then relaxed it for up to 12 steps, towards 0.12 eV/Å. Atoms tagged 0 stayed where the potentials put them, and those tagged 2 moved as one body. The undoped stacks' and crystalline oxides' values were calculated beforehand in the DFT code, with the same PAW files. A threshold shift is the vacuum step of a blank, which is the same stack with a layer of HfO₂, less this stack's.", "check_against_measurements": "This method missed its check: for six elements, differences between mean shifts were 0.32 V off, where 0.25 was allowed and predicting no change gives 0.44. That supports a large change's direction, and not its size. The other quantities are unchecked. No measured shift was compared for Ga. No measured shift was compared for Zr.", "limits": "There is no silicon channel, gate metal or fixed charge, and the layer was put at the interface by hand. The potentials have no explicit long-range electrostatics. PET-MAD's energies favour large dipoles more than r²SCAN's do, so it probably exaggerates differences between layers. The slab's free faces can set its gap. The melt's height is fixed by an assumed volume for each oxide, which the added thickness mostly repeats.", "note": "This is one small glass. Its step scatters from glass to glass by 0.6 to 1.2 V, depending on the layer, so only the mean of many is a prediction. A state's shares are as the DFT code divides it among the atoms, and another division would give other shares.", "zero_of_the_shifts": "The blank only adds HfO₂ to HfO₂, which should shift nothing, yet its vacuum step lies 0.26 ± 0.05 V from that of the stack with no layer, for an unknown cause. So the zero of these shifts is unsure by about that much, and those from the blank were mostly more negative than the measured ones. This layer's mean shift is negative from the blank and positive from the stack with no layer, so the calculation doesn't show which way it moves a threshold.", "threshold_shift_of_all_cells_V": {"mean": -0.152, "standard_error": 0.068, "cells": 128, "mean_from_the_stack_with_no_layer": 0.113}, "r2SCAN": {"vacuum_step_hafnia_less_silica_eV": -1.698, "slab_gap_eV": 4.161, "highest_filled_state_shares": {"Si": 0.0, "O": 0.95, "Hf": 0.05, "Ga": 0.0, "Zr": 0.0}, "lowest_empty_state_shares": {"Si": 0.01, "O": 0.32, "Hf": 0.16, "Ga": 0.0, "Zr": 0.51}, "threshold_shift_V": -0.324, "largest_force_left_eV_per_angstrom": 0.053, "dopants": {"Ga": {"effective_coordination_number": 4.75, "oxygen_bond_angstrom": 1.891, "share_of_its_oxygens_on_Si": 0.5, "share_of_its_oxygens_on_Hf": 0.6}, "Zr": {"effective_coordination_number": 4.54, "oxygen_bond_angstrom": 2.047, "share_of_its_oxygens_on_Si": 0.5, "share_of_its_oxygens_on_Hf": 0.5}}, "Si_O_Si_bridges": 37, "oxygens_on_one_Si": 22, "O_O_bonds": 0}, "structure_from_the_learned_potentials": {"cell_angstrom": [10.5, 10.5, 29.0], "elements": "Si O Si O Si O Si Si O O O Si O Si O O O Si O O O O Si O Si O O O O Si O O O O O O Si Si Si Si Si O O O O O Si O O O O O O O O O Si O O O Si Si O O O Si O Si O O Si Si O O Hf Hf O O Hf O Hf O O O O Hf Hf O Hf O Hf O O Hf O O O O O Hf O Hf O O O O Hf O O O O Hf O O Hf O O Hf Hf O O Hf O Hf Hf O Hf O O O Hf O O O Hf O O O O O O Hf Hf O O Ga O Zr O Zr Ga O O O O Zr Zr O O O O Zr O O O Zr O", "tags": "01010000111111011111110110011001001011101000011110000010000101001101001012122112212112211222111221112121111122121111221112221212122122122212122211111111111111111111111", "positions_angstrom": [[3.743, 9.258, 7.257], [9.27, 4.287, 12.277], [0.996, 9.025, 6.416], [1.438, 10.033, 10.396], [5.669, 6.847, 7.424], [3.729, 0.395, 7.471], [1.188, 6.043, 6.096], [9.689, 3.949, 5.865], [6.676, 6.011, 16.237], [3.932, 1.268, 16.632], [2.118, 1.522, 18.968], [8.718, 1.208, 9.35], [1.453, 7.418, 10.22], [2.559, 3.586, 11.879], [6.398, 7.084, 8.849], [7.98, 3.314, 14.449], [3.623, 6.847, 11.607], [8.99, 3.995, 10.74], [10.354, 4.477, 9.944], [8.827, 2.458, 10.345], [7.808, 1.135, 15.497], [2.205, 1.366, 14.755], [3.985, 4.706, 6.218], [8.606, 10.129, 17.63], [2.208, 0.824, 11.014], [5.349, 4.508, 5.292], [6.988, 3.467, 7.126], [5.604, 1.637, 11.019], [1.385, 9.502, 13.825], [10.188, 5.199, 8.531], [9.614, 4.097, 7.492], [9.847, 1.083, 12.941], [8.946, 6.193, 8.815], [3.477, 3.138, 6.456], [1.834, 4.958, 11.494], [4.702, 2.614, 8.538], [6.802, 2.445, 15.13], [5.224, 6.504, 15.547], [4.463, 2.269, 10.084], [4.295, 1.884, 7.154], [7.619, 10.229, 16.373], [2.595, 9.152, 6.108], [4.532, 5.652, 7.468], [8.241, 4.316, 5.16], [0.747, 9.041, 8.027], [3.866, 3.529, 10.905], [2.033, 6.566, 11.52], [7.255, 6.981, 11.158], [5.356, 9.194, 11.909], [8.18, 1.117, 6.122], [0.695, 7.567, 5.749], [9.844, 1.242, 8.131], [0.072, 10.287, 5.928], [0.232, 5.026, 5.279], [7.411, 0.367, 12.745], [2.716, 5.594, 5.693], [6.854, 4.629, 5.974], [5.634, 1.477, 6.341], [7.288, 1.22, 8.532], [8.866, 0.023, 10.469], [9.772, 1.103, 6.48], [8.876, 0.03, 12.126], [5.046, 8.304, 6.921], [3.22, 8.6, 8.65], [7.598, 4.69, 10.191], [7.576, 6.276, 9.729], [6.85, 6.189, 6.484], [1.714, 8.767, 9.338], [0.929, 5.877, 7.708], [10.278, 2.436, 5.681], [2.596, 0.021, 13.906], [7.044, 1.832, 7.036], [1.126, 6.956, 12.811], [3.022, 3.038, 21.828], [2.624, 9.987, 19.727], [1.774, 6.53, 23.414], [5.877, 4.784, 23.838], [9.875, 3.383, 18.026], [8.43, 7.209, 16.338], [0.627, 4.781, 23.84], [1.774, 3.032, 23.414], [4.152, 4.803, 20.302], [8.272, 3.032, 21.828], [4.271, 1.213, 20.186], [7.75, 8.886, 15.508], [9.686, 8.28, 22.31], [7.024, 3.032, 23.414], [2.33, 9.499, 16.35], [3.106, 3.091, 19.772], [0.629, 8.281, 23.834], [4.436, 8.284, 22.31], [5.551, 10.034, 22.024], [1.804, 4.556, 19.236], [5.754, 4.677, 17.753], [6.049, 10.285, 16.862], [0.629, 1.283, 23.837], [8.271, 6.535, 21.827], [9.554, 4.835, 20.245], [8.992, 6.496, 14.488], [3.016, 6.373, 19.552], [3.07, 4.786, 23.786], [8.583, 6.462, 19.573], [0.3, 6.529, 22.024], [3.047, 3.543, 13.45], [1.848, 8.085, 19.553], [9.27, 8.335, 20.11], [5.466, 8.309, 18.5], [6.176, 3.097, 16.45], [0.302, 3.033, 22.024], [3.02, 10.032, 21.826], [4.383, 5.102, 15.884], [9.686, 4.78, 22.311], [2.005, 6.428, 17.573], [7.147, 1.879, 18.9], [1.761, 0.976, 16.994], [9.716, 6.367, 17.807], [8.321, 1.286, 23.786], [1.773, 10.031, 23.411], [10.467, 8.126, 13.814], [5.434, 6.809, 13.996], [10.475, 1.075, 16.182], [9.687, 1.283, 22.31], [5.878, 1.282, 23.839], [7.022, 6.533, 23.413], [5.354, 1.157, 18.423], [3.071, 8.282, 23.784], [8.384, 10.137, 19.617], [3.07, 1.284, 23.779], [4.829, 7.92, 16.372], [8.318, 4.784, 23.782], [4.436, 4.784, 22.311], [2.105, 3.233, 16.656], [8.322, 8.283, 23.786], [8.27, 10.034, 21.828], [8.631, 3.082, 19.545], [5.55, 3.033, 22.025], [3.021, 6.533, 21.827], [5.879, 8.285, 23.837], [6.422, 9.895, 19.425], [0.298, 10.032, 22.024], [10.319, 8.126, 15.911], [4.438, 1.282, 22.308], [7.024, 10.033, 23.415], [5.55, 6.535, 22.023], [9.444, 1.284, 20.183], [9.152, 4.784, 13.974], [4.022, 9.843, 18.265], [1.116, 8.244, 17.448], [4.748, 6.34, 18.41], [5.484, 7.322, 12.067], [4.224, 9.788, 16.155], [5.49, 2.069, 14.242], [4.3, 8.168, 20.168], [7.312, 4.793, 18.985], [4.6, 3.136, 18.406], [0.778, 4.593, 17.418], [9.828, 2.047, 14.681], [3.06, 0.419, 12.368], [10.43, 3.972, 15.077], [3.318, 1.13, 9.923], [1.59, 2.279, 11.476], [5.491, 0.503, 12.622], [0.994, 10.041, 18.401], [7.364, 7.547, 18.261], [4.13, 10.054, 14.328], [3.648, 3.026, 15.283], [9.295, 9.036, 12.584]]}, "structure_after_r2SCAN": {"cell_angstrom": [10.5, 10.5, 29.0], "elements": "Si O Si O Si O Si Si O O O Si O Si O O O Si O O O O Si O Si O O O O Si O O O O O O Si Si Si Si Si O O O O O Si O O O O O O O O O Si O O O Si Si O O O Si O Si O O Si Si O O Hf Hf O O Hf O Hf O O O O Hf Hf O Hf O Hf O O Hf O O O O O Hf O Hf O O O O Hf O O O O Hf O O Hf O O Hf Hf O O Hf O Hf Hf O Hf O O O Hf O O O Hf O O O O O O Hf Hf O O Ga O Zr O Zr Ga O O O O Zr Zr O O O O Zr O O O Zr O", "tags": "01010000111111011111110110011001001011101000011110000010000101001101001012122112212112211222111221112121111122121111221112221212122122122212122211111111111111111111111", "positions_angstrom": [[3.743, 9.258, 7.257], [9.287, 4.231, 12.214], [0.996, 9.025, 6.416], [1.434, 9.976, 10.388], [5.669, 6.847, 7.424], [3.729, 0.395, 7.471], [1.188, 6.043, 6.096], [9.689, 3.949, 5.865], [6.784, 5.823, 16.064], [4.03, 1.082, 16.463], [2.223, 1.292, 18.812], [8.717, 1.172, 9.331], [1.44, 7.353, 10.165], [2.577, 3.508, 11.846], [6.398, 7.084, 8.849], [8.125, 3.15, 14.368], [3.653, 6.737, 11.439], [8.984, 3.943, 10.687], [10.351, 4.435, 9.914], [8.83, 2.392, 10.359], [7.931, 0.948, 15.329], [2.26, 1.212, 14.635], [3.985, 4.706, 6.218], [8.697, 9.857, 17.419], [2.207, 0.774, 10.968], [5.349, 4.508, 5.292], [6.988, 3.467, 7.126], [5.627, 1.502, 10.927], [1.42, 9.389, 13.662], [10.188, 5.199, 8.531], [9.614, 4.097, 7.492], [9.89, 0.927, 12.842], [8.946, 6.193, 8.815], [3.477, 3.138, 6.456], [1.867, 4.861, 11.388], [4.702, 2.614, 8.538], [6.934, 2.269, 15.01], [5.324, 6.303, 15.401], [4.475, 2.192, 10.06], [4.295, 1.884, 7.154], [7.712, 10.032, 16.165], [2.595, 9.152, 6.108], [4.532, 5.652, 7.468], [8.241, 4.316, 5.16], [0.747, 9.041, 8.027], [3.924, 3.428, 10.938], [2.064, 6.467, 11.418], [7.322, 6.922, 11.143], [5.357, 9.079, 11.766], [8.18, 1.117, 6.122], [0.695, 7.567, 5.749], [9.844, 1.242, 8.131], [0.072, 10.287, 5.928], [0.232, 5.026, 5.279], [7.448, 0.2, 12.654], [2.716, 5.594, 5.693], [6.854, 4.629, 5.974], [5.634, 1.477, 6.341], [7.288, 1.22, 8.532], [8.886, -0.062, 10.381], [9.772, 1.103, 6.48], [8.909, -0.115, 12.027], [5.046, 8.304, 6.921], [3.22, 8.6, 8.65], [7.594, 4.639, 10.127], [7.581, 6.239, 9.702], [6.85, 6.189, 6.484], [1.71, 8.728, 9.323], [0.929, 5.877, 7.708], [10.278, 2.436, 5.681], [2.652, -0.126, 13.78], [7.044, 1.832, 7.036], [1.226, 6.83, 12.757], [3.136, 2.824, 21.616], [2.757, 9.773, 19.533], [1.887, 6.316, 23.203], [5.99, 4.57, 23.627], [9.973, 3.187, 17.826], [8.514, 7.078, 16.199], [0.74, 4.566, 23.629], [1.887, 2.818, 23.203], [4.279, 4.588, 20.09], [8.385, 2.817, 21.617], [4.389, 1.007, 19.98], [7.816, 8.706, 15.272], [9.799, 8.066, 22.099], [7.137, 2.818, 23.203], [2.425, 9.304, 16.151], [3.191, 2.896, 19.56], [0.743, 8.066, 23.623], [4.549, 8.07, 22.098], [5.664, 9.82, 21.813], [1.917, 4.369, 19.034], [5.864, 4.481, 17.616], [6.151, 10.11, 16.658], [0.742, 1.068, 23.626], [8.384, 6.321, 21.616], [9.683, 4.62, 20.043], [9.081, 6.362, 14.379], [3.107, 6.142, 19.33], [3.183, 4.572, 23.575], [8.708, 6.241, 19.383], [0.413, 6.314, 21.813], [3.045, 3.473, 13.416], [1.98, 7.864, 19.326], [9.396, 8.125, 19.91], [5.572, 8.116, 18.32], [6.357, 2.887, 16.366], [0.415, 2.818, 21.813], [3.134, 9.817, 21.615], [4.508, 4.882, 15.741], [9.8, 4.566, 22.1], [2.094, 6.21, 17.33], [7.27, 1.66, 18.718], [1.848, 0.773, 16.841], [9.826, 6.179, 17.612], [8.434, 1.072, 23.574], [1.886, 9.816, 23.2], [10.512, 7.998, 13.684], [5.46, 6.62, 13.845], [10.551, 0.903, 16.063], [9.8, 1.069, 22.099], [5.992, 1.068, 23.628], [7.136, 6.319, 23.202], [5.474, 0.975, 18.222], [3.184, 8.068, 23.573], [8.5, 9.924, 19.414], [3.184, 1.07, 23.568], [4.942, 7.73, 16.205], [8.431, 4.569, 23.571], [4.549, 4.57, 22.1], [2.208, 3.026, 16.539], [8.435, 8.069, 23.575], [8.384, 9.82, 21.618], [8.748, 2.866, 19.348], [5.663, 2.819, 21.814], [3.134, 6.319, 21.616], [5.992, 8.071, 23.626], [6.54, 9.692, 19.227], [0.411, 9.817, 21.813], [10.382, 8.025, 15.764], [4.552, 1.068, 22.097], [7.138, 9.819, 23.204], [5.663, 6.32, 21.812], [9.566, 1.068, 19.974], [9.241, 4.647, 13.918], [4.135, 9.64, 18.056], [1.227, 8.04, 17.257], [4.84, 6.149, 18.214], [5.499, 7.208, 11.942], [4.317, 9.597, 15.996], [5.598, 1.946, 14.134], [4.408, 7.983, 19.973], [7.43, 4.583, 18.829], [4.691, 2.939, 18.209], [0.845, 4.412, 17.175], [9.978, 1.9, 14.562], [3.12, 0.348, 12.27], [10.556, 3.864, 15.011], [3.283, 1.114, 9.857], [1.594, 2.213, 11.468], [5.529, 0.363, 12.521], [1.098, 9.823, 18.228], [7.456, 7.324, 18.104], [4.189, 9.893, 14.175], [3.743, 2.866, 15.178], [9.349, 8.886, 12.437]]}, "run_times": ["melt and quench of 2 cells with the learned potential PET-MAD, 64 runs (167 atoms): 3,161 to 8,061 s each on 4 vCPUs (AMD EPYC).", "r²SCAN relaxation, 128 runs (167 atoms): 102 to 1,540 s each on 16 vCPUs (AMD EPYC, Intel Xeon).", "HSE06 single point, 4 runs (167 atoms): 429 to 644 s each on 16 vCPUs (AMD EPYC)."]}